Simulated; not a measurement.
{"formula": "YCuSi", "space_group": "P4/nmm", "property": "band gap", "method": {"name": "HSE06, without phonons or spin–orbit coupling", "program": "dft", "known_error": "In our tests HSE06 closed several narrow gaps, of up to 0.3 eV, and an optical one of 0.75 eV. A zero can also be false where the real crystal has a lower symmetry."}, "values": {"band_gap_eV": 0.0}, "structure": {"origin_choice": 2, "cell": {"a": 4.082, "c": 6.596}, "sites": [["Y", "2c", 0.25, 0.25, 0.3163], ["Cu", "2a", 0.75, 0.25, 0], ["Si", "2c", 0.25, 0.25, 0.7821]], "relaxed_in": "r²SCAN", "starting_structure": "a calculated one from the Alexandria database"}, "ground_state": {"method": "r²SCAN", "program": "dft", "energy_above_hull_meV_per_atom": 56, "band_gap_eV": 0.0, "magnetic_order": "none"}, "notes_on_the_results": {"notes": ["The remaining notes are on the crystal's structure and ground state.", "The crystal lies 56 meV per atom above another structure of this formula, a measured one (COD 1542223) in space group P6_3/mmc."]}, "run_times": {"this_property": ["HSE06 single point with band energies (6 atoms, 128 k-points, bands at 4 k-points): 11 s on 16 vCPUs (AMD EPYC)."]}}